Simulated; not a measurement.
{"material": "amorphous SiO₂/largely crystalline HfO₂ with an oxide layer of 75% Sc and 25% Gd", "family": "dipole layers between amorphous silica and largely crystalline hafnia", "design": {"dopant": "Sc", "codopant": "Gd", "share": 25}, "added_cations_1e14_per_cm2": {"Gd": 1.81, "Sc": 5.44}, "method": "Learned potentials made this structure. NEP89 quenched the two films, and PET-MAD relaxed them, and then, with every mass set to 25 u, melted the middle of the stack at 5000 K, held it at 3200 K for 4.5 ps, cooled it to 1400 K in 9 ps and then to 100 K, and relaxed it. r²SCAN in VASP at 420 eV (PAW, Γ point, dipole correction) then relaxed it for up to 12 steps, towards 0.12 eV/Å. Atoms tagged 0 stayed where the potentials put them, and those tagged 2 moved as one body. A threshold shift is the vacuum step of a blank, which is the same stack with a layer of HfO₂, less this stack's. The learned potential is poor for open 4f shells, so it melted Y in place of Gd, and only the DFT relaxation tells the two apart. There Gd is trivalent, with its 4f electrons held in the core, so their levels are left out of the gap. Our DFT code has no PAW file of Eu, Gd or Yb with 4f in the core, so VASP calculated these cells. The undoped ones are our DFT code's.", "check_against_measurements": "This method missed its check: for six elements, differences between mean shifts were 0.32 V off, where 0.25 was allowed and predicting no change gives 0.44. That supports a large change's direction, and not its size. The other quantities are unchecked. Measured with Gd alone, in other stacks: about −0.35 V from a cap of unknown dose, though +0.11 V without the gate's silicon overlayer (Caraveo-Frescas et al., Applied Physics Letters, 2012). Measured with Sc alone, in other stacks: −0.05 V for a whole film of its oxide, with fixed charge taken out (Adachi et al., ECS Transactions 11(4), 157, 2007).", "limits": "There is no silicon channel, gate metal or fixed charge, and the layer was put at the interface by hand. The potentials have no explicit long-range electrostatics. PET-MAD's energies favour large dipoles more than r²SCAN's do, so it probably exaggerates differences between layers. The slab's free faces can set its gap. The melt's height is fixed by an assumed volume for each oxide, which the added thickness mostly repeats.", "note": "This is one small glass. Its step scatters from glass to glass by 0.6 to 1.2 V, depending on the layer, so only the mean of many is a prediction. A state's shares are of its weight inside VASP's PAW spheres, and another division would give other shares.", "zero_of_the_shifts": "The blank only adds HfO₂ to HfO₂, which should shift nothing, yet its vacuum step lies 0.26 ± 0.05 V from that of the stack with no layer, for an unknown cause. So the zero of these shifts is unsure by about that much, and those from the blank were mostly more negative than the measured ones.", "threshold_shift_of_all_cells_V": {"mean": -0.302, "standard_error": 0.073, "cells": 128, "mean_from_the_stack_with_no_layer": -0.037}, "r2SCAN": {"vacuum_step_hafnia_less_silica_eV": -1.254, "slab_gap_eV": 4.012, "highest_filled_state_shares": {"O": 0.95, "Si": 0.0, "Hf": 0.03, "Gd": 0.0, "Sc": 0.02}, "lowest_empty_state_shares": {"O": 0.18, "Si": 0.0, "Hf": 0.77, "Gd": 0.01, "Sc": 0.04}, "threshold_shift_V": -0.372, "largest_force_left_eV_per_angstrom": 0.19, "dopants": {"Gd": {"effective_coordination_number": 5.75, "oxygen_bond_angstrom": 2.363, "share_of_its_oxygens_on_Si": 0.33, "share_of_its_oxygens_on_Hf": 0.75}, "Sc": {"effective_coordination_number": 4.92, "oxygen_bond_angstrom": 2.106, "share_of_its_oxygens_on_Si": 0.27, "share_of_its_oxygens_on_Hf": 0.81}}, "Si_O_Si_bridges": 43, "oxygens_on_one_Si": 10, "O_O_bonds": 0}, "structure_from_the_learned_potentials": {"cell_angstrom": [10.5, 10.5, 29.0], "elements": "O Si O O O O O O O O O O O Si Si Si O O Si Si O O O O Si Si O Si Si O Si O Si O O O O Si O Si Si O O O Si O O O O O Si O O O O O O O Si O Si O Si O O Si Si Si Si O O O O Hf O O O Hf O O O Hf O O Hf O O Hf Hf O O Hf O O O O Hf O O O O Hf Hf O Hf O Hf Hf O Hf O O O Hf O O Hf O O Hf O O O Hf Hf O Hf O O O O Hf Hf O O Hf O O O O O Hf O O Gd Sc Sc O O O Sc O Sc Gd O Sc O O O Sc O O O O", "tags": "10011000111011110011001000001110011011000111110101101001111000011100110012112122211122112221111112212122222121121222112122112111221221122111222111111111111111111111", "positions_angstrom": [[5.721, 9.63, 13.092], [8.002, 7.991, 6.163], [7.133, 3.147, 7.534], [7.72, 6.751, 9.748], [3.858, 4.034, 12.409], [8.863, 3.274, 5.626], [6.727, 7.056, 5.777], [1.797, 2.548, 8.613], [1.634, 8.1, 9.322], [6.031, 5.518, 12.788], [3.047, 7.137, 11.133], [3.029, 1.208, 6.699], [1.122, 9.198, 11.538], [5.74, 0.363, 12.072], [0.565, 2.48, 12.199], [2.666, 8.602, 11.798], [7.755, 9.486, 5.502], [6.931, 1.698, 5.278], [5.23, 4.619, 11.72], [3.562, 2.54, 13.038], [6.109, 5.636, 7.91], [7.339, 0.576, 7.638], [0.199, 2.264, 10.642], [2.779, 5.827, 8.515], [5.842, 5.8, 6.322], [6.678, 1.872, 8.405], [9.803, 2.257, 8.082], [6.895, 0.259, 6.079], [4.738, 9.37, 9.74], [1.191, 6.346, 13.331], [0.545, 5.571, 12.059], [10.271, 7.116, 8.294], [10.006, 3.238, 6.764], [3.574, 9.552, 10.85], [7.145, 1.195, 12.25], [5.298, 10.439, 6.081], [5.858, 3.239, 11.19], [7.303, 2.536, 11.287], [10.113, 4.796, 7.21], [2.876, 5.554, 6.915], [8.895, 7.682, 8.953], [7.481, 1.988, 9.782], [8.325, 5.555, 14.042], [5.801, 10.371, 10.487], [6.758, 8.755, 13.989], [10.089, 1.616, 13.128], [8.03, 8.326, 7.748], [5.31, 5.535, 10.368], [1.516, 6.285, 6.33], [3.63, 2.612, 14.705], [0.617, 9.209, 9.978], [4.183, 9.732, 8.247], [8.316, 3.548, 11.947], [0.881, 2.665, 6.114], [4.234, 6.1, 6.192], [9.536, 8.769, 9.966], [2.895, 8.624, 13.369], [4.537, 1.346, 12.542], [2.188, 6.618, 9.828], [3.01, 3.944, 6.722], [10.464, 6.344, 6.871], [6.355, 4.455, 5.507], [4.367, 0.51, 7.285], [1.293, 5.505, 10.592], [0.689, 0.147, 9.213], [6.11, 6.462, 9.322], [2.219, 2.569, 7.033], [7.271, 3.165, 5.922], [0.461, 1.771, 9.148], [5.393, 7.91, 9.45], [9.401, 7.14, 5.864], [5.075, 1.674, 8.187], [2.188, 8.858, 16.144], [9.184, 10.053, 23.295], [4.163, 2.309, 17.621], [9.109, 10.106, 17.903], [5.684, 8.589, 21.901], [7.844, 6.765, 18.189], [2.184, 0.812, 21.715], [2.185, 3.338, 21.903], [7.434, 0.846, 23.67], [5.744, 8.705, 19.626], [0.15, 4.978, 19.324], [6.391, 8.254, 17.776], [7.433, 7.471, 22.191], [3.932, 6.097, 23.662], [3.749, 6.001, 14.998], [10.106, 2.203, 16.381], [2.184, 10.054, 23.296], [3.935, 8.905, 23.722], [9.182, 0.807, 21.712], [5.734, 1.962, 19.151], [7.636, 2.128, 20.067], [7.374, 7.665, 20.071], [9.714, 7.099, 17.577], [7.562, 5.971, 16.392], [5.528, 2.473, 15.905], [3.934, 0.847, 23.666], [2.184, 8.588, 21.904], [8.639, 1.582, 15.195], [5.685, 6.064, 21.71], [0.231, 8.939, 16.938], [3.934, 2.222, 22.195], [9.184, 3.332, 21.906], [5.684, 4.806, 23.291], [7.431, 3.657, 23.721], [3.932, 7.473, 22.193], [9.164, 3.869, 19.692], [7.433, 8.905, 23.718], [6.113, 5.54, 14.958], [3.951, 2.332, 20.084], [0.435, 3.654, 23.721], [1.656, 2.544, 16.813], [5.685, 10.056, 23.295], [9.186, 8.584, 21.903], [0.431, 6.095, 23.671], [9.473, 0.745, 19.553], [1.346, 5.952, 16.216], [9.187, 6.056, 21.71], [2.135, 9.541, 19.799], [2.178, 6.061, 21.712], [3.934, 3.656, 23.721], [0.422, 2.204, 20.059], [2.266, 7.283, 14.754], [0.433, 7.467, 22.196], [10.195, 8.157, 15.199], [2.419, 2.679, 18.761], [0.37, 4.037, 12.61], [0.434, 8.904, 23.722], [7.433, 6.098, 23.662], [2.374, 0.453, 18.446], [2.184, 4.805, 23.294], [7.433, 2.22, 22.196], [1.434, 8.125, 18.59], [2.672, 4.611, 18.219], [0.434, 2.219, 22.195], [5.684, 3.339, 21.9], [5.815, 0.039, 18.956], [3.866, 8.285, 20.032], [0.259, 9.893, 20.15], [5.686, 0.813, 21.714], [9.184, 4.804, 23.295], [0.432, 0.844, 23.666], [7.724, 4.99, 19.064], [2.842, 0.531, 16.224], [1.262, 6.114, 18.234], [8.61, 3.34, 13.944], [5.078, 4.409, 16.368], [0.415, 0.288, 15.879], [6.748, 1.882, 17.395], [3.034, 4.462, 16.168], [5.088, 0.41, 15.94], [9.585, 6.057, 15.552], [9.426, 10.255, 14.135], [9.68, 6.278, 11.644], [6.748, 10.264, 16.904], [7.504, 9.64, 15.151], [8.018, 8.395, 13.004], [9.382, 2.452, 18.195], [7.95, 6.475, 12.327], [6.644, 3.47, 14.57], [9.867, 3.975, 15.522], [2.097, 2.074, 12.553], [6.017, 7.514, 14.629]]}, "structure_after_r2SCAN": {"cell_angstrom": [10.5, 10.5, 29.0], "elements": "O Si O O O O O O O O O O O Si Si Si O O Si Si O O O O Si Si O Si Si O Si O Si O O O O Si O Si Si O O O Si O O O O O Si O O O O O O O Si O Si O Si O O Si Si Si Si O O O O Hf O O O Hf O O O Hf O O Hf O O Hf Hf O O Hf O O O O Hf O O O O Hf Hf O Hf O Hf Hf O Hf O O O Hf O O Hf O O Hf O O O Hf Hf O Hf O O O O Hf Hf O O Hf O O O O O Hf O O Gd Sc Sc O O O Sc O Sc Gd O Sc O O O Sc O O O O", "tags": "10011000111011110011001000001110011011000111110101101001111000011100110012112122211122112221111112212122222121121222112122112111221221122111222111111111111111111111", "positions_angstrom": [[5.798, 9.585, 13.011], [8.002, 7.991, 6.163], [7.133, 3.147, 7.534], [7.726, 6.729, 9.732], [3.821, 3.957, 12.314], [8.863, 3.274, 5.626], [6.727, 7.056, 5.777], [1.797, 2.548, 8.613], [1.634, 8.084, 9.328], [6.006, 5.409, 12.757], [3.056, 7.148, 11.133], [3.029, 1.208, 6.699], [1.134, 9.219, 11.531], [5.792, 0.344, 12.027], [0.575, 2.436, 12.17], [2.681, 8.615, 11.798], [7.755, 9.486, 5.502], [6.931, 1.698, 5.278], [5.187, 4.578, 11.656], [3.563, 2.467, 12.963], [6.109, 5.636, 7.91], [7.339, 0.576, 7.638], [0.173, 2.202, 10.63], [2.779, 5.827, 8.515], [5.842, 5.8, 6.322], [6.678, 1.872, 8.405], [9.803, 2.257, 8.082], [6.895, 0.259, 6.079], [4.756, 9.369, 9.727], [1.278, 6.286, 13.257], [0.607, 5.521, 12.001], [10.271, 7.116, 8.294], [10.006, 3.238, 6.764], [3.599, 9.551, 10.846], [7.165, 1.233, 12.217], [5.298, 10.439, 6.081], [5.846, 3.227, 11.081], [7.305, 2.562, 11.233], [10.113, 4.796, 7.21], [2.876, 5.554, 6.915], [8.895, 7.682, 8.953], [7.52, 1.976, 9.757], [8.379, 5.417, 13.962], [5.835, 10.375, 10.44], [6.787, 8.61, 13.867], [10.083, 1.614, 13.124], [8.03, 8.326, 7.748], [5.28, 5.554, 10.351], [1.516, 6.285, 6.33], [3.659, 2.541, 14.618], [0.624, 9.206, 9.964], [4.183, 9.732, 8.247], [8.287, 3.62, 11.883], [0.881, 2.665, 6.114], [4.234, 6.1, 6.192], [9.54, 8.779, 9.955], [2.905, 8.623, 13.373], [4.56, 1.297, 12.471], [2.212, 6.608, 9.828], [3.01, 3.944, 6.722], [10.464, 6.344, 6.871], [6.355, 4.455, 5.507], [4.367, 0.51, 7.285], [1.385, 5.431, 10.561], [0.71, 0.128, 9.173], [6.109, 6.465, 9.315], [2.219, 2.569, 7.033], [7.271, 3.165, 5.922], [0.463, 1.75, 9.13], [5.411, 7.916, 9.429], [9.401, 7.14, 5.864], [5.075, 1.674, 8.187], [2.249, 8.718, 16.099], [9.236, 9.933, 23.106], [4.196, 2.149, 17.488], [9.128, 10.0, 17.742], [5.735, 8.469, 21.712], [7.9, 6.668, 18.042], [2.236, 0.692, 21.526], [2.236, 3.218, 21.714], [7.486, 0.726, 23.482], [5.799, 8.594, 19.425], [0.191, 4.826, 19.193], [6.466, 8.157, 17.612], [7.485, 7.351, 22.002], [3.984, 5.977, 23.473], [3.804, 5.891, 14.89], [10.156, 2.043, 16.238], [2.236, 9.934, 23.107], [3.987, 8.785, 23.533], [9.234, 0.687, 21.523], [5.78, 1.852, 19.01], [7.692, 2.022, 19.909], [7.429, 7.57, 19.904], [9.77, 6.979, 17.455], [7.588, 5.875, 16.272], [5.579, 2.388, 15.821], [3.986, 0.727, 23.477], [2.236, 8.468, 21.715], [8.612, 1.413, 15.161], [5.736, 5.944, 21.521], [0.296, 8.81, 16.83], [3.986, 2.102, 22.006], [9.236, 3.212, 21.717], [5.736, 4.686, 23.102], [7.483, 3.537, 23.532], [3.984, 7.353, 22.004], [9.192, 3.732, 19.518], [7.485, 8.785, 23.529], [6.09, 5.46, 14.887], [3.991, 2.2, 19.93], [0.487, 3.534, 23.532], [1.693, 2.397, 16.698], [5.737, 9.936, 23.106], [9.237, 8.464, 21.714], [0.483, 5.975, 23.482], [9.52, 0.634, 19.395], [1.414, 5.83, 16.106], [9.239, 5.936, 21.521], [2.188, 9.41, 19.66], [2.23, 5.941, 21.523], [3.986, 3.536, 23.532], [0.483, 2.069, 19.892], [2.325, 7.181, 14.694], [0.485, 7.347, 22.007], [10.309, 8.018, 15.095], [2.454, 2.524, 18.625], [0.413, 3.997, 12.555], [0.486, 8.784, 23.534], [7.485, 5.978, 23.474], [2.438, 0.31, 18.314], [2.235, 4.685, 23.105], [7.484, 2.1, 22.008], [1.467, 7.986, 18.497], [2.718, 4.446, 18.105], [0.486, 2.099, 22.006], [5.736, 3.219, 21.712], [5.967, -0.065, 18.821], [3.924, 8.185, 19.858], [0.306, 9.789, 19.956], [5.738, 0.693, 21.525], [9.236, 4.684, 23.106], [0.484, 0.724, 23.478], [7.795, 4.892, 18.9], [2.944, 0.399, 16.083], [1.329, 5.968, 18.14], [8.597, 3.217, 13.894], [5.101, 4.31, 16.298], [0.456, 0.136, 15.744], [6.806, 1.864, 17.298], [3.058, 4.323, 16.049], [5.226, 0.34, 15.797], [9.63, 5.917, 15.449], [9.493, 10.091, 13.998], [9.775, 6.271, 11.559], [6.934, 10.223, 16.759], [7.601, 9.455, 15.016], [7.991, 8.181, 12.856], [9.448, 2.317, 18.038], [7.994, 6.23, 12.204], [6.645, 3.399, 14.48], [9.91, 3.826, 15.427], [2.096, 1.978, 12.502], [5.989, 7.424, 14.546]]}, "run_times": ["melt and quench of 2 cells with the learned potential PET-MAD, 64 runs (164 atoms): 2,049 to 6,253 s each on 4 vCPUs (AMD EPYC, Intel Xeon).", "r²SCAN relaxation in VASP, 128 runs (164 atoms): 1,185 to 4,456 s each on 16 vCPUs (AMD EPYC, Intel Xeon).", "HSE06 single point in VASP, 4 runs (164 atoms): 1,251 to 1,996 s each on 16 vCPUs (AMD EPYC, Intel Xeon)."]}